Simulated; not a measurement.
{"material": "amorphous SiO₂/largely crystalline HfO₂ with an oxide layer of 50% Ge and 50% Ho", "family": "dipole layers between amorphous silica and largely crystalline hafnia", "design": {"dopant": "Ho", "codopant": "Ge", "share": 50}, "added_cations_1e14_per_cm2": {"Ge": 3.63, "Ho": 3.63}, "method": "Learned potentials made this structure. NEP89 quenched the two films, and PET-MAD relaxed them, and then, with every mass set to 25 u, melted the middle of the stack at 5000 K, held it at 3200 K for 4.5 ps, cooled it to 1400 K in 9 ps and then to 100 K, and relaxed it. r²SCAN in our DFT code at 500 eV (PAW, Γ point, dipole correction) then relaxed it for up to 12 steps, towards 0.12 eV/Å. Atoms tagged 0 stayed where the potentials put them, and those tagged 2 moved as one body. The undoped stacks' and crystalline oxides' values were calculated beforehand in our DFT code, with the same PAW files. A threshold shift is the vacuum step of a blank, which is the same stack with a layer of HfO₂, less this stack's. The learned potential is poor for open 4f shells, so it melted Y in place of Ho, and only the DFT relaxation tells the two apart. There Ho is trivalent, with its 4f electrons held in the core, so their levels are left out of the gap.", "check_against_measurements": "This method missed its check: for six elements, differences between mean shifts were 0.32 V off, where 0.25 was allowed and predicting no change gives 0.44. That supports a large change's direction, and not its size. The other quantities are unchecked. No measured shift was compared for Ge. No measured shift was compared for Ho.", "limits": "There is no silicon channel, gate metal or fixed charge, and the layer was put at the interface by hand. The potentials have no explicit long-range electrostatics. PET-MAD's energies favour large dipoles more than r²SCAN's do, so it probably exaggerates differences between layers. The slab's free faces can set its gap. The melt's height is fixed by an assumed volume for each oxide, which the added thickness mostly repeats.", "note": "This is one small glass. Its step scatters from glass to glass by 0.6 to 1.2 V, depending on the layer, so only the mean of many is a prediction. A state's shares are as our DFT code divides it among the atoms, and another division would give other shares.", "caution": "Some of these results are doubtful; see the notes after them.", "zero_of_the_shifts": "The blank only adds HfO₂ to HfO₂, which should shift nothing, yet its vacuum step lies 0.26 ± 0.05 V from that of the stack with no layer, for an unknown cause. So the zero of these shifts is unsure by about that much, and those from the blank were mostly more negative than the measured ones. This layer's mean shift is negative from the blank and positive from the stack with no layer, so the calculation doesn't show which way it moves a threshold.", "threshold_shift_of_all_cells_V": {"mean": -0.225, "standard_error": 0.069, "cells": 126, "mean_from_the_stack_with_no_layer": 0.033}, "r2SCAN": {"vacuum_step_hafnia_less_silica_eV": -0.497, "slab_gap_eV": 4.048, "highest_filled_state_shares": {"O": 0.96, "Si": 0.0, "Hf": 0.04, "Ge": 0.0, "Ho": 0.0}, "lowest_empty_state_shares": {"O": 0.6, "Si": 0.07, "Hf": 0.1, "Ge": 0.1, "Ho": 0.13}, "threshold_shift_V": -0.605, "largest_force_left_eV_per_angstrom": 0.269, "dopants": {"Ge": {"effective_coordination_number": 4.04, "oxygen_bond_angstrom": 1.766, "share_of_its_oxygens_on_Si": 0.13, "share_of_its_oxygens_on_Hf": 0.67}, "Ho": {"effective_coordination_number": 4.97, "oxygen_bond_angstrom": 2.231, "share_of_its_oxygens_on_Si": 0.22, "share_of_its_oxygens_on_Hf": 0.78}}, "Si_O_Si_bridges": 45, "oxygens_on_one_Si": 6, "O_O_bonds": 0}, "structure_from_the_learned_potentials": {"cell_angstrom": [10.5, 10.5, 29.0], "elements": "O Si O Si O O Si Si O Si O Si O O O O Si O O O O Si Si O O O Si O O O O O Si O O O O Si O O O O Si O O Si Si Si O O O Si O O Si O O O O O O Si Si O O O O O Si Si Si Si O O O O O Hf O Hf O Hf O O O O Hf O O O Hf O O O Hf Hf O O O O O Hf O O O Hf O O O O O Hf Hf Hf Hf Hf Hf O O Hf O O O O Hf Hf O Hf O O Hf O Hf O O O O Hf Hf Hf O O O O O O Ge Ho Ho O O O Ho Ho Ge O Ge O O O O O O O O Ge", "tags": "1100011110000011101010000110011010101000100101000000110010011111111111001212111211112212122112111112212212221221121221222122121222221111221212111111111111111111111111", "positions_angstrom": [[10.107, 9.746, 12.215], [6.957, 1.235, 10.585], [5.775, 4.204, 5.51], [0.482, 7.724, 6.153], [7.397, 4.171, 7.519], [2.452, 3.669, 9.932], [4.021, 1.106, 11.6], [5.238, 9.878, 13.856], [8.306, 1.486, 11.601], [7.151, 4.893, 6.073], [1.87, 5.605, 8.388], [2.647, 4.184, 8.398], [4.549, 8.046, 6.411], [10.038, 4.964, 7.384], [6.929, 2.484, 9.58], [7.526, 5.285, 10.114], [6.493, 6.488, 9.772], [0.224, 9.252, 5.608], [7.522, 7.753, 9.76], [6.677, 8.81, 7.524], [3.387, 0.213, 10.387], [1.114, 0.074, 6.061], [10.056, 5.0, 5.753], [2.691, 8.866, 8.314], [0.391, 0.531, 7.429], [1.529, 4.682, 12.232], [1.924, 3.322, 11.438], [0.072, 7.45, 7.728], [1.223, 1.496, 5.28], [10.113, 5.985, 9.852], [0.53, 9.483, 17.616], [8.544, 4.627, 5.249], [2.83, 9.201, 9.92], [0.797, 4.043, 5.273], [8.796, 8.433, 14.343], [3.434, 2.932, 5.564], [6.989, 10.303, 9.839], [5.918, 7.465, 7.042], [4.088, 4.281, 7.663], [10.306, 6.548, 5.271], [5.601, 8.753, 12.72], [8.363, 1.619, 7.614], [0.286, 5.98, 8.409], [9.33, 3.536, 10.235], [2.669, 10.062, 6.114], [9.039, 5.067, 10.642], [9.507, 0.617, 8.237], [7.537, 9.067, 8.869], [5.611, 6.534, 8.334], [2.092, 7.518, 6.101], [8.942, 9.605, 8.341], [4.738, 3.371, 6.467], [9.968, 1.076, 9.69], [0.601, 2.332, 11.648], [7.131, 2.637, 8.004], [1.788, 3.089, 7.526], [9.428, 5.283, 12.209], [5.706, 2.26, 7.237], [6.842, 6.506, 6.105], [6.038, 8.09, 15.959], [4.163, 0.411, 13.087], [9.715, 2.114, 10.853], [4.68, 7.568, 11.959], [5.601, 6.54, 11.101], [3.993, 6.784, 13.16], [3.82, 8.21, 10.729], [5.605, 1.391, 11.411], [1.317, 8.939, 10.407], [0.864, 8.82, 11.964], [0.398, 5.724, 12.84], [1.808, 2.898, 5.889], [3.081, 8.616, 6.748], [7.792, 2.445, 18.137], [1.809, 8.826, 23.747], [8.056, 3.461, 15.83], [5.309, 8.824, 23.743], [5.332, 5.085, 20.112], [0.108, 6.036, 19.543], [7.278, 8.166, 19.126], [3.56, 2.427, 23.31], [10.029, 7.944, 19.501], [4.093, 3.151, 16.748], [7.718, 5.239, 17.819], [2.71, 1.693, 17.348], [3.562, 3.896, 21.919], [7.061, 3.895, 21.928], [9.481, 3.616, 17.528], [1.818, 6.383, 23.692], [0.058, 5.522, 17.494], [0.059, 3.899, 21.931], [7.058, 2.422, 23.314], [1.641, 10.374, 20.017], [8.814, 8.079, 16.848], [8.808, 6.382, 23.699], [3.507, 1.133, 19.343], [1.57, 4.965, 16.087], [3.378, 9.76, 18.26], [2.151, 2.459, 19.888], [0.462, 3.211, 16.168], [1.813, 3.575, 23.739], [7.063, 1.17, 21.728], [0.909, 1.146, 16.267], [3.567, 6.424, 21.733], [0.051, 1.173, 21.733], [10.142, 3.72, 19.377], [5.312, 5.014, 22.216], [0.057, 9.145, 21.934], [7.062, 6.423, 21.737], [4.988, 6.995, 18.517], [3.558, 9.144, 21.927], [8.807, 3.574, 23.747], [7.372, 1.502, 16.295], [3.544, 5.851, 19.378], [3.56, 7.676, 23.32], [0.335, 1.937, 19.835], [0.059, 7.678, 23.327], [8.809, 5.014, 22.223], [1.788, 5.159, 20.184], [5.31, 1.13, 23.679], [7.059, 7.675, 23.324], [3.558, 1.17, 21.728], [8.718, 5.554, 20.156], [7.061, 9.142, 21.929], [5.31, 6.38, 23.693], [6.873, 1.267, 19.51], [0.058, 2.426, 23.317], [7.645, 6.072, 15.035], [5.31, 10.258, 22.21], [0.061, 6.425, 21.742], [8.807, 8.826, 23.751], [1.808, 10.262, 22.216], [5.306, 3.572, 23.74], [6.927, 6.226, 19.505], [4.032, 9.406, 14.912], [2.066, 7.397, 19.104], [7.123, 0.032, 17.768], [1.807, 1.134, 23.684], [8.807, 10.262, 22.217], [8.949, 9.202, 18.582], [1.812, 5.015, 22.217], [5.342, 10.461, 19.984], [8.805, 1.132, 23.69], [10.288, 1.572, 17.961], [2.255, 6.908, 16.004], [0.665, 7.262, 12.405], [5.384, 4.881, 16.222], [7.097, 4.892, 16.205], [5.45, 8.999, 18.043], [8.715, 10.454, 13.58], [9.214, 0.928, 15.466], [3.079, 4.718, 17.798], [5.554, 2.073, 15.96], [0.28, 7.892, 15.708], [4.262, 6.652, 15.242], [1.811, 9.08, 18.775], [5.073, 2.241, 18.764], [2.551, 10.289, 14.21], [3.138, 4.143, 15.273], [8.72, 0.235, 19.981], [1.121, 9.775, 15.2], [0.418, 5.718, 14.471], [3.175, 2.428, 11.947], [2.171, 1.425, 14.664], [6.601, 0.053, 14.407], [2.174, 9.357, 12.78], [7.692, 7.762, 15.513]]}, "structure_after_r2SCAN": {"cell_angstrom": [10.5, 10.5, 29.0], "elements": "O Si O Si O O Si Si O Si O Si O O O O Si O O O O Si Si O O O Si O O O O O Si O O O O Si O O O O Si O O Si Si Si O O O Si O O Si O O O O O O Si Si O O O O O Si Si Si Si O O O O O Hf O Hf O Hf O O O O Hf O O O Hf O O O Hf Hf O O O O O Hf O O O Hf O O O O O Hf Hf Hf Hf Hf Hf O O Hf O O O O Hf Hf O Hf O O Hf O Hf O O O O Hf Hf Hf O O O O O O Ge Ho Ho O O O Ho Ho Ge O Ge O O O O O O O O Ge", "tags": "1100011110000011101010000110011010101000100101000000110010011111111111001212111211112212122112111112212212221221121221222122121222221111221212111111111111111111111111", "positions_angstrom": [[9.79, 9.427, 12.08], [6.854, 1.21, 10.572], [5.775, 4.204, 5.51], [0.482, 7.724, 6.153], [7.397, 4.171, 7.519], [2.425, 3.637, 9.927], [3.898, 0.949, 11.61], [4.881, 9.52, 13.805], [8.199, 1.429, 11.575], [7.151, 4.893, 6.073], [1.87, 5.605, 8.388], [2.647, 4.184, 8.398], [4.549, 8.046, 6.411], [10.038, 4.964, 7.384], [6.839, 2.464, 9.57], [7.492, 5.248, 9.974], [6.461, 6.467, 9.759], [0.224, 9.252, 5.608], [7.462, 7.761, 9.786], [6.677, 8.81, 7.524], [3.27, 0.029, 10.415], [1.114, 0.074, 6.061], [10.056, 5.0, 5.753], [2.691, 8.866, 8.314], [0.391, 0.531, 7.429], [1.372, 4.607, 12.161], [1.84, 3.237, 11.41], [0.072, 7.45, 7.728], [1.223, 1.496, 5.28], [10.091, 5.929, 9.836], [-0.02, 8.731, 17.357], [8.544, 4.627, 5.249], [2.701, 9.036, 9.935], [0.797, 4.043, 5.273], [8.235, 7.865, 14.056], [3.434, 2.932, 5.564], [6.941, 10.292, 9.806], [5.918, 7.465, 7.042], [4.088, 4.281, 7.663], [10.306, 6.548, 5.271], [5.306, 8.471, 12.646], [8.363, 1.619, 7.614], [0.286, 5.98, 8.409], [9.271, 3.448, 10.157], [2.669, 10.062, 6.114], [8.968, 4.984, 10.527], [9.507, 0.617, 8.237], [7.537, 9.067, 8.869], [5.611, 6.534, 8.334], [2.092, 7.518, 6.101], [8.942, 9.605, 8.341], [4.738, 3.371, 6.467], [9.942, 1.016, 9.71], [0.508, 2.264, 11.646], [7.131, 2.637, 8.004], [1.788, 3.089, 7.526], [9.241, 5.205, 12.097], [5.706, 2.26, 7.237], [6.842, 6.506, 6.105], [5.524, 7.374, 15.692], [4.001, 0.221, 13.072], [9.616, 2.046, 10.864], [4.461, 7.262, 11.887], [5.531, 6.371, 11.052], [3.728, 6.423, 13.014], [3.631, 7.944, 10.667], [5.48, 1.264, 11.384], [1.17, 8.684, 10.351], [0.65, 8.645, 11.895], [0.18, 5.552, 12.79], [1.808, 2.898, 5.889], [3.081, 8.616, 6.748], [7.223, 1.694, 17.996], [1.184, 7.984, 23.528], [7.459, 2.714, 15.604], [4.684, 7.981, 23.524], [4.697, 4.321, 19.883], [-0.499, 5.315, 19.382], [6.692, 7.348, 18.819], [2.935, 1.584, 23.09], [9.436, 7.214, 19.287], [3.262, 2.396, 16.163], [7.064, 4.48, 17.547], [2.112, 1.022, 17.283], [2.937, 3.054, 21.699], [6.436, 3.052, 21.708], [8.84, 2.952, 17.385], [1.193, 5.54, 23.472], [-0.615, 4.838, 17.36], [-0.566, 3.056, 21.712], [6.433, 1.579, 23.095], [1.039, 9.56, 19.802], [8.344, 7.395, 16.531], [8.183, 5.54, 23.48], [2.931, 0.38, 19.191], [0.946, 4.508, 16.014], [2.809, 9.008, 18.024], [1.516, 1.658, 19.78], [-0.088, 2.64, 16.012], [1.188, 2.732, 23.52], [6.438, 0.327, 21.508], [0.327, 0.643, 16.164], [2.942, 5.582, 21.514], [-0.574, 0.33, 21.514], [9.548, 2.977, 19.192], [4.687, 4.171, 21.996], [-0.568, 8.302, 21.714], [6.437, 5.58, 21.517], [4.364, 6.196, 18.205], [2.932, 8.302, 21.707], [8.182, 2.731, 23.528], [6.778, 0.801, 16.154], [2.935, 5.06, 19.132], [2.935, 6.833, 23.101], [-0.29, 1.188, 19.681], [-0.566, 6.835, 23.108], [8.184, 4.172, 22.004], [1.19, 4.372, 19.948], [4.685, 0.288, 23.46], [6.434, 6.832, 23.104], [2.933, 0.327, 21.508], [8.087, 4.772, 19.911], [6.436, 8.299, 21.71], [4.685, 5.538, 23.474], [6.25, 0.454, 19.34], [-0.568, 1.584, 23.098], [7.133, 5.355, 14.784], [4.685, 9.416, 21.991], [-0.564, 5.582, 21.522], [8.182, 7.983, 23.532], [1.182, 9.419, 21.997], [4.681, 2.73, 23.521], [6.306, 5.432, 19.264], [3.663, 9.074, 14.821], [1.472, 6.63, 18.906], [6.532, -0.733, 17.554], [1.182, 0.292, 23.465], [8.182, 9.419, 21.998], [8.353, 8.433, 18.337], [1.187, 4.172, 21.998], [4.76, 9.556, 19.773], [8.18, 0.289, 23.471], [9.707, 0.857, 17.781], [1.729, 6.421, 15.912], [0.542, 7.14, 12.589], [4.784, 4.085, 15.803], [6.497, 4.16, 15.902], [4.866, 8.223, 17.803], [8.289, 9.909, 13.44], [8.762, 0.27, 15.328], [2.445, 3.959, 17.48], [4.91, 1.342, 15.921], [-0.162, 7.52, 15.417], [3.69, 5.89, 15.069], [1.251, 8.318, 18.53], [4.549, 1.455, 18.873], [2.261, 10.018, 14.189], [2.458, 3.836, 14.905], [8.151, -0.599, 19.779], [0.744, 9.446, 14.954], [-0.068, 5.38, 14.378], [3.063, 2.296, 11.928], [2.038, 1.153, 14.776], [6.264, -0.409, 14.387], [1.919, 9.39, 12.603], [7.192, 7.059, 15.232]]}, "notes_on_the_results": {"known_limit": "Where our DFT code holds a lanthanide's 4f shell in the core, it uses pslibrary's PAW files with an added f projector. That projector was set by agreement with VASP, so a repeat in VASP isn't wholly independent. "}, "run_times": ["melt and quench of 2 cells with the learned potential PET-MAD, 64 runs (166 atoms): 2,345 to 5,804 s each on 4 vCPUs (AMD EPYC, Intel Xeon).", "r²SCAN relaxation in our DFT code, 127 runs (166 atoms): 104 to 1,293 s each on 16 vCPUs (AMD EPYC, Intel Xeon).", "HSE06 single point in our DFT code, 4 runs (166 atoms): 643 to 992 s each on 16 vCPUs (AMD EPYC)."]}